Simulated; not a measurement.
{"formula": "PbBi2Ta2O9", "space_group": "Cmcm", "property": "Bader charges", "method": {"name": "r²SCAN, with Bader's analysis of the density", "program": "our DFT code", "known_error": "In our tests on over 100 crystals, our DFT code's and VASP's mean charges of an element differed by 0.01 e in the median, and by about 0.3 e at most, in perchlorates, where our DFT code's match a calculation with all the electrons."}, "notes": ["Sites are numbered by element in the order of the structure's list, and are given only where an element's atoms differ by 0.05 e or more.", "A Bader charge is not an oxidation state: in a salt it's usually smaller, and in an alloy it also counts how the atoms share the space.", "Our own script averages the atoms' charges, and gives any maximum of the density on a bond between two like atoms of a non-metal or metalloid to those atoms.", "The values leave out spin–orbit coupling."], "caution": "The crystal's structure or ground state is in some doubt; see the notes after the results.", "structure": {"cell": {"a": 24.987, "b": 5.56, "c": 5.551}, "sites": [["Pb", "4c", 0, 0.2487, 0.25], ["Bi", "8g", 0.2004, 0.2902, 0.25], ["Ta", "8g", 0.0855, 0.7484, 0.25], ["O", "4c", 0, 0.7938, 0.25], ["O", "8e", 0.0876, 0, 0], ["O", "8e", 0.2493, 0, 0], ["O", "8e", 0.4304, 0, 0], ["O", "8g", 0.1587, 0.6751, 0.25]], "relaxed_in": "r²SCAN", "starting_structure": "a calculated one from the Materials Cloud three-dimensional crystals database, as copied in the data set Massive Atomic Diversity"}, "values": {"mean_charges_e": {"Pb": 1.46, "Bi": 1.98, "Ta": 3.02, "O": -1.27}, "charges_of_unlike_sites_e": {"O1": -1.35, "O2": -1.29, "O3": -1.22, "O4": -1.3, "O5": -1.24}, "mean_basin_volumes_Å3": {"Pb": 18.2, "Bi": 19.2, "Ta": 9.0, "O": 13.1}}, "ground_state": {"method": "r²SCAN", "program": "our DFT code", "energy_above_hull_meV_per_atom": 12, "magnetic_order": "none"}, "notes_on_the_results": {"notes": ["The remaining notes are on the crystal's structure and ground state.", "Another structure of this formula, one built by analogy with a form of PbBi₂Nb₂O₉, in space group Cmc2_1, lies 6 meV per atom below the crystal.", "Without spin–orbit coupling, a wide gap in r²SCAN of an oxide of Bi is typically within about 10% of the measured edge of absorption."]}, "run_times": {"this_property": ["Our DFT code, r²SCAN single point with Bader charges (28 atoms, 100 k-points): 14 s on 16 vCPUs (AMD EPYC)."]}}